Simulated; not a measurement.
{"formula": "TiO", "space_group": "P1", "property": "magnetic ground state among collinear orders", "method": {"name": "r²SCAN+U (U = 1.4 eV on Ti)", "program": "dft", "known_error": "On oxides and halides with a U in our tests, it told rightly whether a magnet has a net moment or is an antiferromagnet in 158 of 184, missed measured ordered moments by 0.3 μB on average, and gave an order to 10 of 11 that really have none. Its competing phases and elements may have used any of our builds. Put on one zero, their energies agreed within 0.13 meV per atom in nine of ten, but about one magnetic run in fifty ended in another state."}, "notes": ["The moments are spins alone, and a site's is that within a sphere whose radius is about 0.4 of its atom's shortest bond.", "A label such as Ti1 counts that element's sites, in the structure's order.", "The polarisation is averaged over about 0.1 eV.", "A U can give moments to a compound with one d electron that really has none, as it does the metal SrVO₃, and VO₂, whose ions really pair."], "caution": "Some of these results are doubtful; see the notes after them.", "structure": {"cell": {"a": 4.998, "b": 5.416, "c": 5.777, "alpha": 74.74, "beta": 89.94, "gamma": 82.05}, "sites": [["Ti", "1a", 0, 0, 0], ["Ti", "1a", 0.0032, 0.9979, 0.5053], ["Ti", "1a", 0.1023, 0.466, 0.6346], ["Ti", "1a", 0.1008, 0.467, 0.1377], ["Ti", "1a", 0.5373, -0.0008, 0.7481], ["Ti", "1a", 0.5882, 0.4901, 0.3754], ["Ti", "1a", 0.5998, 0.4594, 0.894], ["O", "1a", 0.2036, 0.7292, 0.321], ["O", "1a", 0.2247, 0.7354, 0.8171], ["O", "1a", 0.3044, 0.2152, 0.9453], ["O", "1a", 0.3101, 0.2227, 0.4467], ["O", "1a", 0.7347, 0.7243, 0.5858], ["O", "1a", 0.7382, 0.7316, 0.0545], ["O", "1a", 0.8016, 0.2211, 0.2037]], "relaxed_in": "r²SCAN+U (U = 1.4 eV on Ti)", "starting_structure": "a calculated one from the Open Quantum Materials Database"}, "values": {"magnetic_order": "ferrimagnetic", "kind_of_order_is_decided_in_this_method": true, "net_moment_μB_per_formula_unit": 0.29, "magnetisation_T": 0.16, "site_moments_μB": {"Ti1": -0.32, "Ti2": 0.64, "Ti3": 0.22, "Ti4": -0.3, "Ti5": 0.78, "Ti6": 0.52, "Ti7": -0.32}, "spin_polarisation_at_fermi_level_percent": 91, "whole_band_gap_of_the_insulating_spin_eV": 0.25, "list_of_orders": [{"order": "the ground state's order (spins opposed in all of the Ti1–Ti5 pairs at 2.73 Å, none of the Ti2–Ti3 pairs at 2.75 Å, none of the Ti1–Ti4 pairs at 2.76 Å, all of the Ti6–Ti7 pairs at 2.83 Å, all of the Ti1–Ti6 pairs at 3.87 Å, all at 3.95 Å and all of the Ti4–Ti5 pairs at 3.96 Å)", "energy_meV_per_magnetic_atom": 0}, {"order": "spins opposed in all of the Ti1–Ti5 pairs at 2.73 Å, all of the Ti2–Ti3 pairs at 2.75 Å, all of the Ti1–Ti4 pairs at 2.76 Å, all of the Ti6–Ti7 pairs at 2.83 Å, none of the Ti1–Ti6 pairs at 3.87 Å, none at 3.95 Å and none of the Ti4–Ti5 pairs at 3.96 Å", "energy_meV_per_magnetic_atom": 9.2}, {"order": "spins opposed in all of the Ti1–Ti5 pairs at 2.73 Å, all of the Ti1–Ti4 pairs at 2.76 Å, all of the Ti6–Ti7 pairs at 2.83 Å, none of the Ti1–Ti6 pairs at 3.87 Å, all at 3.95 Å and none of the Ti4–Ti5 pairs at 3.96 Å (0.2 to 0.8 μB on only 6/7 of the Ti)", "energy_meV_per_magnetic_atom": 11.3}]}, "ground_state": {"method": "r²SCAN+U", "program": "dft", "energy_above_hull_meV_per_atom": 96}, "notes_on_the_results": {"notes": ["By their coarse meshes of k-points, the list's energies can be several meV off.", "Another structure of this formula, one from the Materials Project in space group P-62m, lies 83 meV per atom below the crystal.", "The lowest calculated mixture of competing phases rests on the fitted energy of Ti, with which that metal's compounds are usually off by 0.1 eV for each of its atoms, and seldom by over 0.3. Alloys and other metal-rich compounds of Ti are left out in r²SCAN+U, and one of them might lower the mixture.", "The pairs that O bridges at over 140° are Ti–O–Ti at 3.94 to 4.21 Å (141 to 178°), 4/7 opposed.", "This is the lowest state found from 52 collinear starts. The list's distances and energies, per magnetic atom, are from rougher runs with fewer k-points, on the structure relaxed from parallel spins. Some spins of a parallel start turned over by themselves, so there is no relaxed parallel state to compare with. The list leaves out further states, from +15.5 up. The atoms that count as magnetic here are 3/7 of the Ti.", "The electrons with a U may settle in several states, and this is the lowest that a search found in this cell.", "It is a half-metal, with its gap in the minority spin. The polarisation's average reaches an edge of that gap, so the polarisation isn't a half-metal's 100% in the other spin, and the crystal may only be near one.", "The crystal comes out as a metal with its U, which suits insulators: a U favours moments, and an order of charges or orbitals that would open a gap can be missed."]}}